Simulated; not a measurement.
{"formula": "C9H5O5Re", "space_group": "P-1", "property": "band gap", "method": {"name": "HSE06, without phonons or spin–orbit coupling, but for the values that name the coupling", "program": "dft", "known_error": "In our tests on crystals of molecules or rare-gas atoms, HSE06's gap was 2 to 4.6 eV narrower than our G₀W₀'s and 3.8 narrower than one measured band gap, though 0.3 above one edge of absorption."}, "notes": ["The change that spin–orbit coupling makes to the gap is from HSE06 made self-consistent with it.", "Coordinates of k are in the reciprocal axes of the conventional cell."], "structure": {"cell": {"a": 6.764, "b": 7.819, "c": 9.328, "alpha": 80.36, "beta": 84.63, "gamma": 71.64}, "sites": [["Re", "2i", 0.1969, 0.4221, 0.2645], ["H", "2i", 0.0855, 0.0224, 0.8858], ["H", "2i", 0.0603, 0.1195, 0.4495], ["H", "2i", 0.3635, 0.213, 0.5536], ["H", "2i", 0.3505, 0.7635, 0.664], ["H", "2i", 0.4781, 0.8421, 0.9034], ["C", "2i", 0.0986, 0.4665, 0.7353], ["C", "2i", 0.1404, 0.0651, 0.1362], ["C", "2i", 0.1971, 0.1399, 0.3892], ["C", "2i", 0.2261, 0.5624, 0.0807], ["C", "2i", 0.2316, 0.6067, 0.3595], ["C", "2i", 0.2504, 0.1212, 0.2386], ["C", "2i", 0.3561, 0.1894, 0.4438], ["C", "2i", 0.4426, 0.1617, 0.2022], ["C", "2i", 0.491, 0.7978, 0.6718], ["O", "2i", 0.0157, 0.9924, 0.8055], ["O", "2i", 0.1969, 0.0696, 0.0063], ["O", "2i", 0.2526, 0.6415, 0.968], ["O", "2i", 0.278, 0.4045, 0.7342], ["O", "2i", 0.2633, 0.7103, 0.4225]], "relaxed_in": "r²SCAN+rVV10", "starting_structure": "a measured one from the Crystallography Open Database"}, "values": {"band_gap_eV": 4.3, "gap_type": "indirect", "valence_top_at": "zone-boundary point k = (0, 0, 0.5)", "conduction_bottom_at": "zone-boundary point k = (0.5, 0.5, 0.5)", "least_direct_gap_eV": 4.35, "least_direct_gap_at": "zone-boundary point k = (0.5, 0.5, 0.5)", "band_gap_with_spin_orbit_eV": 4.21, "least_direct_gap_with_spin_orbit_eV": 4.27}, "ground_state": {"method": "r²SCAN+rVV10", "program": "dft", "energy_above_hull_meV_per_atom": 240, "band_gap_eV": 3.53, "band_gap_with_spin_orbit_eV": 3.44, "magnetic_order": "none"}, "notes_on_the_results": {"notes": ["The remaining notes are on the crystal's structure and ground state.", "Its volume ends 6% smaller than in the measured structure from which it began. The calculation leaves out thermal and zero-point expansion."]}, "run_times": {"this_property": ["HSE06 single point with band energies, 2 runs (40 atoms, 12 k-points): 19 s (bands at 6 k-points) and 33 s (bands at 2 k-points) on 16 vCPUs (Intel Xeon).", "HSE06+SOC single point with band energies (40 atoms, 12 k-points, bands at 2 k-points): 69 s on 32 vCPUs (AMD EPYC).", "Together these used 51 vCPU-minutes."]}}